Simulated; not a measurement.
{"property": "adsorption energy", "adsorbate": "IMe", "adsorbate_name": "1,3-dimethylimidazol-2-ylidene", "adsorbate_formula": "C5H8N2", "surface": "bare W(110)", "series": ["Adsorption of IMe on the close-packed faces of bare metals, changing the metal", "Adsorption of IMe on the metals, nitrides and oxides that meet in selective deposition, changing the surface"], "definition": "The energy of the slab with one adsorbate, less those of the relaxed clean slab and the free adsorbate, so that a negative one means binding. It has no zero-point, thermal or spin–orbit term.", "method": "Plane-wave PAW DFT, with a dipole correction and Gaussian smearing of 0.2 eV, extrapolated to none. r²SCAN+rVV10 relaxed the slabs at a cutoff of 570 eV with a Γ-centred 3×3 mesh. rev-vdW-DF2 and vdW-DF2 each relaxed the lowest structure and its references again, with no search of its own (so a looser form may be lower in it) and with the slab scaled to its own lattice, at 510 eV (570 for vdW-DF2). The free adsorbate is in a box, at Γ with 0.01 eV of smearing, relaxed from a conformer that the learned potential OrbMol chose. The DFT code's cutoffs are the middle of a smooth edge, and its single points have its search for lower electronic states. The slab's runs have no spin.", "slab": "The slab was cut from the bulk crystal, with 4 atomic layers. The lowest 2 are held at the bulk's places. Its cell has 64 W, and one adsorbate on one side, which is 0.88 per nm².", "search": "The learned potential PET-MAD with D3 and another learned potential proposed poses from 240 starts and 48 further moves. DFT took a few steps in 5 trials, and went on to relax 1. The search was for the whole molecule, and didn't look for its reactions, whose products may lie much lower. Starts were put in contact, so a barrier may lie between the gas and a structure here.", "known_errors": "Against 16 measured energies of NH₃ and small organic molecules on Cu, Ag, Au and Pt, r²SCAN+rVV10 failed our check. It missed them by 0.22 eV on average (31% of their mean), always binding too strongly, and changes between like cases by 0.22 eV (42%). The other methods' errors in the energies were 11% in rev-vdW-DF2, 34% in vdW-DF2 and 55% in RPBE (4 cases). Against the RPA on its own structures, on Cu, Ru, Mo and TiN, r²SCAN+rVV10 bound molecules more strongly by 0.42 eV on average (44%, in 38 cases), and atoms and radicals by 0.45 eV (12%, in 17). rev-vdW-DF2 did so by 21% and 13%. In 70 random cases, two searches that were at least as thorough as this one differed by over 0.05 eV in five (by up to 1.2 eV, or about 50%), and in a sixth only one of them found a minimum with the molecule whole. So a lower structure is missed in a few per cent or more. In 25 cases, 1.3 to 2 times the area moved the energy by 0.02 eV on average (1%), and 0.19 at most. On ten metallic faces two more held layers moved CO's and O's energies by 0.06 eV on average (2%), and by 0.13 at most.", "adsorption_energy_eV": {"r²SCAN+rVV10": -4.1, "rev-vdW-DF2": -3.67, "vdW-DF2": -2.02}, "agreement": "The 3 functionals agree on the sign. They span 2.08 eV, or 51% of r²SCAN+rVV10's value.", "log10_of_the_desorption_rate_per_s": {"about": "Only an estimate, which takes the binding energy for the barrier. Its prefactor of 1e16 per second is assumed, and could be off by two or three powers of ten. Each 0.1 eV of error in the energy is about another, and r²SCAN+rVV10 mostly binds too strongly, so the true rate is probably higher, and may lie outside the range. A reaction may come first.", "150 °C": {"r²SCAN+rVV10": -33, "range_over_the_functionals": [-33, -8]}, "300 °C": {"r²SCAN+rVV10": -20, "range_over_the_functionals": [-20, -2]}}, "in_r²SCAN+rVV10": {"geometry": {"about": "A bond here is a distance within 0.4 Å of the sum of two covalent radii, or 0.3 Å with H.", "binding": "1 of its C is bonded to 3 W of the surface; 2 of its N are each bonded to 1 W of the surface; 2 of its C are each bonded to 1 W of the surface.", "bonds_to_the_surface": {"adsorbate C (which had bonds to 2 N) to surface W": {"ang": [2.11, 2.44, 2.44], "bond_index_ICOBI": [0.71, 0.25, 0.25]}, "adsorbate N (which had bonds to 3 C) to surface W": {"ang": [2.1, 2.1], "bond_index_ICOBI": [0.41, 0.41]}, "adsorbate C (which had bonds to 1 C, 1 H and 1 N) to surface W": {"ang": [2.36, 2.36], "bond_index_ICOBI": [0.37, 0.37]}}, "height_of_its_lowest_C_over_the_outermost_W_ang": 1.64, "its_most_changed_bonds_free_and_adsorbed_ang": {"C–C": [[1.354, 1.463]], "C–N": [[1.364, 1.469], [1.364, 1.469], [1.383, 1.457], [1.383, 1.457]]}, "largest_move_in_the_slab_but_for_H_ang": {"W": 0.12}, "shortest_distance_to_its_periodic_images_ang": 6.04}, "parts_of_the_energy_eV": {"straining_the_slab": 0.28, "straining_the_adsorbate": 3.74, "between_its_periodic_images_without_the_slab": 0.02, "joining_the_two_in_those_shapes": -8.14}, "rVV10's_term_within_the_whole_eV": -0.77, "bader_charges_e": {"net_on_the_adsorbate's_atoms": -1.21, "at_its_closest_bonds_before_and_after": {"adsorbate N (which had bonds to 3 C)": [-1.31, -1.16], "adsorbate C (which had bonds to 1 C, 1 H and 1 N)": [0.38, 0.04], "adsorbate C (which had bonds to 2 N)": [0.79, -0.01], "surface W": [-0.06, 0.35]}}, "dipole_of_the_free_adsorbate_debye": 2.51, "work_function_clean_and_covered_eV": [4.99, 3.63], "d_band_centre_of_the_clean_site_from_the_fermi_level_eV": {"W": 0.0}, "structure": {"about": "In Å, from the slab's nearest atom, with z along the outward normal.", "cell_ang": [[10.951, 0.0, 0.0], [-3.65, 10.325, 0.0], [0.0, 0.0, 28.0]], "adsorbate": ["C 0.33 -0.67 3.17", "N 0.38 0.28 2.05", "C -0.51 1.43 2.07", "C 0.34 2.63 2.07", "N 1.72 2.18 2.05", "C 2.60 2.54 3.17", "C 1.68 0.79 1.59", "H 0.58 -0.16 4.11", "H -0.67 -1.11 3.21", "H 1.06 -1.45 2.96", "H -1.38 1.34 2.70", "H 0.13 3.49 2.70", "H 2.67 3.62 3.22", "H 2.20 2.13 4.11", "H 3.58 2.12 2.96"], "nearest_atoms_of_the_slab": ["W 0.00 0.00 0.00", "W 1.86 2.63 0.00", "W 2.83 -0.03 0.02", "W -0.90 2.61 0.06", "W 4.61 2.60 -0.08", "W 0.94 -2.59 -0.08", "W -2.74 0.01 -0.09", "W 0.94 5.21 -0.09", "W -1.80 -2.58 -0.07", "W -3.63 2.59 -0.06", "W -1.79 5.19 -0.06", "W 3.69 5.19 -0.07"]}}, "as_the_other_functionals_relaxed_it": {"rev-vdW-DF2": {"lattice_longer_by_percent": 0.3, "bond_from_its_C_to_W_ang": 2.12}, "vdW-DF2": {"lattice_longer_by_percent": 2.7, "bond_from_its_C_to_W_ang": 2.17}}, "orbital_levels_from_the_vacuum_eV": {"about": "An empty level within 1.2 eV of the vacuum is left out.", "r²SCAN+rVV10": {"free_adsorbate": {"highest_filled": -5.04}}}, "runs_below": "They are those on the slab with its adsorbate, and any that ran out of memory. The references' had like inputs, and are left out with their warnings. The first steps were stopped after six on purpose, which the DFT code can call a failure.", "run_times": ["relaxations with a learned potential, and not DFT (79 atoms): 43 s on one shared H100.", "search for poses with the learned potential PET-MAD-S 1.6.0 and D3 (79 atoms): 615 s on 16 vCPUs (Intel Xeon).", "r²SCAN+rVV10 first steps from several poses in the DFT code, 2 runs (79 atoms): 379 to 1,857 s each on 8 vCPUs (AMD EPYC).", "run in the DFT code that needed more memory, 2 runs: 329 to 480 s each on 8 vCPUs (AMD EPYC).", "r²SCAN+rVV10 single point (79 atoms): 303 s on 16 vCPUs (AMD EPYC).", "rev-vdW-DF2 relaxation (79 atoms): 302 s on 8 vCPUs (AMD EPYC).", "rev-vdW-DF2 single point (79 atoms): 87 s on 8 vCPUs (AMD EPYC).", "vdW-DF2 relaxation (79 atoms): 387 s on 8 vCPUs (AMD EPYC).", "vdW-DF2 single point (79 atoms): 81 s on 16 vCPUs (AMD EPYC)."]}